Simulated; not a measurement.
{"formula": "Ti4Ni5Cu", "space_group": "P4/mmm", "property": "orbital make-up of the electronic states", "method": {"name": "r²SCAN, with Löwdin's projections of the states", "program": "our DFT code", "known_error": "In our tests on 61 crystals, our DFT code and VASP agreed within 0.05 eV on a centre and 1 point on a share nine times in ten, but another choice of orbitals often changes a share by 10 to 60% of itself, and typically moves a centre by 0.1 eV, or by 0.3 for an early metal's d and 0.7 for a metal's p."}, "notes": ["Our DFT code projects the states on free atoms' orbitals, made orthogonal by Löwdin's method, and our own script averages over energy, so counts and shares are approximate.", "A shell's centre is the mean energy of the middle 80% of its filled states, over all its element's atoms, and its marks are the means around their 10% and 90% points. Its count includes its share of the bonds, so a formally empty shell has one too.", "Energies are from the Fermi level, and states are counted down to −12 eV, or −17 for Ti 3d. A shell may have gaps between its marks, so its centre is a mean and needn't be a level. Weight in a distant band can pull a mark far out, and the centre too.", "Densities of states are of both spins, and are converged to about 5%, except beside narrow peaks and in dips. Those at the Fermi level are averaged over about 0.1 eV, so beside a steep edge they take in its tail.", "The rest of the states lies in shells that aren't named, such as most elements' outer s, or in no orbital, as between the atoms. Most metals' empty p shells aren't projected on, so their neighbours' counts and shares take in part of that weight."], "values": {"filled_shells": {"Ti 3d": {"electrons_per_atom": 2.9, "centre_eV": -2.43, "lower_mark_eV": -4.3, "upper_mark_eV": -0.3}, "Ni 3d": {"electrons_per_atom": 8.8, "centre_eV": -2.45, "lower_mark_eV": -3.8, "upper_mark_eV": -1.1}, "Cu 3d": {"electrons_per_atom": 9.7, "centre_eV": -3.21, "lower_mark_eV": -4.5, "upper_mark_eV": -1.6}}, "states_at_the_fermi_level_per_eV_per_atom": 0.78, "mean_states_per_eV_per_atom_in_ranges_from_the_fermi_level": {"−1.5 to 0 eV": 0.83, "−0.3 to 0 eV": 0.77, "0 to 0.3 eV": 1.12, "0 to 1.5 eV": 1.16}, "shares_at_the_fermi_level_percent": {"Ti 3d": 56, "Ni 3d": 29, "Cu 3d": 1, "the rest": 14}, "states_at_the_fermi_level_per_eV_per_atom_of_its_element": {"Ti 3d": 1.1, "Ni 3d": 0.45, "Cu 3d": 0.054}}, "structure": {"cell": {"a": 3.01, "c": 14.145}, "sites": [["Ti", "2g", 0, 0, 0.1041], ["Ti", "2g", 0, 0, 0.314], ["Ni", "1c", 0.5, 0.5, 0], ["Ni", "2h", 0.5, 0.5, 0.2132], ["Ni", "2h", 0.5, 0.5, 0.409], ["Cu", "1b", 0, 0, 0.5]], "relaxed_in": "r²SCAN", "starting_structure": "a calculated one from the Alexandria database"}, "ground_state": {"method": "r²SCAN", "program": "our DFT code", "energy_above_hull_meV_per_atom": 79, "magnetic_order": "none"}, "notes_on_the_results": {"notes": ["Within 1.5 eV of the Fermi level the density of states, per eV and atom and averaged over about 0.1 eV, is highest (1.47) at +0.35 eV. Within 1.5 eV of the Fermi level it is lowest (0.53) at −1.10 eV."]}, "run_times": {"this_property": ["Our DFT code, r²SCAN single point with density of states (10 atoms, 432 k-points, 2,420-point k-mesh for the density of states): 20 s on 16 vCPUs (AMD EPYC)."]}}